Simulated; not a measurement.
{"formula": "NaMn2AsO6", "space_group": "R3", "property": "Bader charges", "method": {"name": "r²SCAN+U (U = 1.7 eV on Mn), with Bader's analysis of the density", "program": "our DFT code", "known_error": "In our tests on over 100 crystals, our DFT code's and VASP's mean charges of an element differed by 0.01 e in the median, and by about 0.3 e at most, in perchlorates, where our DFT code's match a calculation with all the electrons."}, "notes": ["Sites are numbered by element in the order of the structure's list, and are given only where an element's atoms differ by 0.05 e or more.", "A Bader charge is not an oxidation state: in a salt it's usually smaller, and in an alloy it also counts how the atoms share the space.", "Our own script averages the atoms' charges, and gives any maximum of the density on a bond between two like atoms of a non-metal or metalloid to those atoms.", "The remaining notes are on the crystal's structure and ground state.", "In our tests on oxides, the gap in r²SCAN with a U missed measured ones by 0.5 eV on average, and was about as often too wide as too narrow.", "r²SCAN+U can choose the wrong magnetic order, or give one to a crystal that really has none."], "values": {"mean_charges_e": {"Na": 0.87, "Mn": 1.79, "As": 2.84, "O": -1.22}, "charges_of_unlike_sites_e": {"Mn1": 1.99, "Mn2": 1.6}, "mean_basin_volumes_Å3": {"Na": 7.2, "Mn": 8.5, "As": 6.0, "O": 12.6}}, "structure": {"cell": {"a": 4.999, "c": 14.662}, "sites": [["Na", "3a", 0, 0, 0], ["Mn", "3a", 0, 0, 0.2017], ["Mn", "3a", 0, 0, 0.7214], ["As", "3a", 0, 0, 0.5235], ["O", "9b", 0.0366, 0.3388, 0.1248], ["O", "9b", 0.0714, 0.7182, 0.2681]], "relaxed_in": "r²SCAN+U (U = 1.7 eV on Mn)", "starting_structure": "a calculated one from the Alexandria database"}, "ground_state": {"method": "r²SCAN+U", "program": "our DFT code", "energy_above_hull_meV_per_atom": 45, "magnetic_order": "ferromagnetic"}, "notes_on_the_results": {"notes": ["The remaining notes are on the crystal's structure and ground state.", "The gap depends on the magnetic order: on the k-points of the final runs in r²SCAN+U, an order with opposed spins at +0.6 meV per Mn has a gap about 0.4 eV wider than the given order's."]}, "run_times": {"this_property": ["Our DFT code, r²SCAN+U single point with Bader charges (10 atoms, 8×8×8 k-mesh, spin-polarised): 34 s on 16 vCPUs (Intel Xeon)."]}}